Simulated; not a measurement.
{"fragment": "CHC", "formula": "C2H", "face": "C49-TiSi₂(021)", "about": "Part of a network of reactions for the thermal atomic layer deposition of TiSi2 on itself. The slab was cut from the crystal at rev-vdW-DF2's lattice (a = 3.537, b = 13.585, c = 3.572 Å), and is 8.6 Å thick, with its lowest 56% of atoms held and Si outermost. In rev-vdW-DF2 it had the lowest surface energy, by only 0.1%, of 34 endings of 9 low-index faces that aren't polar, each in its smallest cell, at chemical potentials midway between those of the film's equilibria with its two neighbouring solids. In rev-vdW-DF2's tests of this slab with Cl, CO and an adatom, a finer k-mesh than the energies' moved an energy of adsorption by up to 0.010 eV (0.7%), a wider cell (where the site was the same) by 0.01 eV (0.8%), and more held layers by 0.04 eV (3.3%), where the percentages are of those energies' mean size. By rev-vdW-DF2's static energies this ending would take up more Si even at the film's Si-poor limit, so a lone fragment here binds to a face that would probably be partly covered. The solid TiSi2 of a cycle's reactions is the usual form, against which this one's static energy is -0.015 eV an atom in rev-vdW-DF2. The film is taken to be this form of the crystal, though it may grow in another, or be amorphous.", "method": "Plane-wave PAW DFT. rev-vdW-DF2 made the structures and vibrations, from starts that learned potentials proposed, and r²SCAN+rVV10, optB88-vdW and RPBE are single points on those structures. optB88-vdW is close kin to rev-vdW-DF2, so their agreement shows little, and RPBE has no dispersion, so it binds large fragments too weakly. A star marks what is adsorbed. Each fragment is alone in its cell on a clean face, where a film that grows is crowded and rough. Energies are electronic, with no zero-point energy unless they say so. The slab is Ti30Si60, with its lowest 50 atoms held, in a cell of 1.36 nm² by 22.5 Å, with a dipole correction. Its k-mesh is 2×2 shifted for structures and 3×3 for energies, which are extrapolated from a Gaussian smearing of 0.2 eV. Each energy had a search for lower electronic states. rev-vdW-DF2's also tested for a magnet, and the other methods have spin only where it found one. Free molecules and solids were relaxed in rev-vdW-DF2 too, in cells and meshes of their own, and each method has one cutoff for them and the slab. Atoms count as bonded within 1.22 times the sum of their covalent radii plus 0.1 Å, and hollows of different stacking aren't told apart. Wavenumbers are with the slab held still, so by the reduced mass the stretch of a bond to one of its atoms is too low, by up to about half where that atom is much the lighter.", "search": "The learned potential PET-MAD relaxed 40 starts, which were made by docking it at random sites. It then tried 16 changes to the lowest. Another learned potential relaxed 96 more starts. DFT relaxed 3 of the proposed structures.", "known_errors": ["Against 9 binding energies of H, O and small molecules on Ru, Rh and Ir, derived from measurements, the mean absolute error was 0.33 eV (29% of the mean size) in rev-vdW-DF2, 0.49 (43%) in r²SCAN+rVV10, 0.33 (29%) in optB88-vdW and 0.29 (25%) in RPBE. In rev-vdW-DF2, all of them were too strong. RPBE's error is mostly that of NH₃ and two alkanes, which it binds too weakly or not at all. In rev-vdW-DF2, 7 differences between them of over 0.2 eV (0.61 on average) were 25% off, and 100% had the right sign. So rev-vdW-DF2 missed our pass mark (0.2 eV and 25%, with differences under 50% off and 85% right in sign). Trends between faces are barely tested. No measured case had a halogen, a precursor or a large ligand, or was on Mo or a compound.", "A random 75 early fragments were searched again, about three times as hard and from another seed. In rev-vdW-DF2 that found a state over 0.1 eV lower (3% of a mean formation energy) in 6 of them, by at most 0.8 eV. The larger ones among them had had about 50 to 65 starts on PET-MAD, where later ones have 112."], "formation_energy_eV": {"reaction": "2 CH4(g) → CHC* + 3.5 H2(g)", "rev-vdW-DF2": 2.59, "r²SCAN+rVV10": 2.95, "optB88-vdW": 2.6, "RPBE": 3.3, "range": "0.71 eV, 25% of their mean size (0.36 eV without RPBE)", "signs": "agree"}, "in_rev-vdW-DF2": {"bonded": "C to 1 Si and 2 Ti; C to 1 Si and 1 Ti", "bonds_to_the_slab_Å": {"C1–Si(s)": [1.88], "C1–Ti(s)": [2.22, 2.25], "C2–Si(s)": [1.91], "C2–Ti(s)": [2.29]}, "own_bonds_Å": {"C1–C2": 1.4, "C2–H3": 1.1}, "bader_charge_e": -1.93, "bader_charges_e": {"C1": -1.17, "C2": -0.82, "H3": 0.06}, "work_function_eV": {"clean": 4.95, "with_it": 4.84}, "d_band_centre_of_the_bonded_atoms_when_clean_eV": 1.01, "largest_move_of_a_slab_atom_Å": 0.18, "wavenumbers_cm-1": "233 342 402 484 556 689 1091 1206 3002", "poses_and_their_eV_above_it_on_the_structures_mesh": [["C to 1 Si and 2 Ti; C to 1 Si and 1 Ti", 0.0], ["C to 2 Si and 2 Ti; C to 1 Si and 1 Ti", 0.31], ["C to 2 Si and 1 Ti (×2)", 0.35]], "structure_Å": "C1 0.00 0.00 0.36; C2 -1.34 0.02 0.78; H3 -1.66 0.56 1.68; Ti(s) 1.40 -1.09 -1.02; Ti(s) -1.08 1.20 -1.16; Si(s) 1.30 1.35 0.18; Si(s) -2.69 -0.81 -0.29"}, "run_times": ["a search for a fragment's poses with the learned potential PET-MAD (93 atoms): 185 s on 16 vCPUs (AMD EPYC).", "relaxations with a learned potential, and not DFT (93 atoms): 6 s on one shared H100.", "rev-vdW-DF2 relaxation of a slab, 4 runs (90 to 93 atoms): 52 to 254 s each on 16 vCPUs (AMD EPYC, Intel Xeon).", "rev-vdW-DF2 single point on a slab, with a search for lower electronic states, 3 runs (90 to 93 atoms): 19 to 302 s each on 16 vCPUs (AMD EPYC).", "r²SCAN+rVV10 single point on a slab, with a search for lower electronic states, 2 runs (90 to 93 atoms): 190 to 239 s each on 16 vCPUs (Intel Xeon).", "optB88-vdW single point on a slab, with a search for lower electronic states, 2 runs (90 to 93 atoms): 46 to 67 s each on 16 vCPUs (AMD EPYC, Intel Xeon).", "RPBE single point on a slab, with a search for lower electronic states, 2 runs (90 to 93 atoms): 59 to 67 s each on 16 vCPUs (Intel Xeon).", "rev-vdW-DF2 force constants of an adsorbate by finite differences in the DFT code (93 atoms): 595 s on 16 vCPUs (Intel Xeon)."]}